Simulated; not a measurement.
{"property": "capture of carriers at a defect's level", "host": "wurtzite ZnO", "formula": "ZnO", "space_group": "P6_3mc", "defect": "Si on a site of Zn next to an interstitial H", "symbol": "Si_Zn–H_i", "level": "(+2/+1)", "series": ["Capture at the levels of Si_Zn–H_i in wurtzite ZnO", "Capture at the (+2/+1) level of Si_Zn in wurtzite ZnO, alone and with a neighbouring defect", "Capture at the (+2/+1) level of H_i in wurtzite ZnO, alone and with a neighbouring defect"], "method": "Every value is calculated by DFT, and not measured, in our plane-wave PAW DFT code. Each is under its method's name: the screened hybrid HSE06; DD-r²SCAN, which is r²SCAN with a share of 1/ε∞ = 0.229 of unscreened exact exchange; the middle-range hybrid HISS; or plain r²SCAN, whose gap is too narrow. The cell has 140 sites, on r²SCAN's lattice, with one mean-value k-point and smooth cutoffs centred on 510 eV (HSE06 and HISS) and 540 eV (DD-r²SCAN and r²SCAN). Each charge's start came from a search of many sites, shapes and spins in r²SCAN and HSE06, on an earlier build. HSE06 relaxed those starts. To find two states that a downhill path joins, one charge's structure is then given the other charge and relaxed. Each method relaxed both states at those spins, and followed each along the line through the minima, with closed shells kept unpolarised. Lower electronic states were searched for at both minima's structures, and not at the other points. The points take a looser SCF tolerance than the default, which moved a test's energy by under 0.2 meV. Where the carrier leaves its orbital on the defect, the difference of the two curves is extended as a straight line. Levels have Kumagai and Oba's correction (Phys. Rev. B 89, 195205), and count from that method's own band edges. The ions beyond the cell are added, as a second vibration that a point charge displaces, to the relaxation energies, Huang–Rhys factors, light, barriers and cross-sections. Cross-sections follow Alkauskas, Yan and Van de Walle (Phys. Rev. B 90, 075202), on each method's anharmonic curves. All take HSE06's electron–phonon coupling with the bands within 26 meV of the edge, uncorrected for the cell's charge, and a point charge's Sommerfeld factor at HSE06's harmonic mean mass. That analysis is by our own code. There is no spin–orbit coupling, dispersion term, vibrational entropy or narrowing of the gap by vibrations.", "lab_check": {"result": "This kind missed most of the marks that were set before it was compared with measurements. Only its levels passed. The figures are HSE06's, mostly for Si, Ge and GaN, and no gate oxide or silicon nitride was checked.", "levels": "Passed in HSE06 and DD-r²SCAN, and missed in the other two. 55 of 57 were found, and missed by 0.13 eV on average (10% of the gap), and by up to 0.67. DD-r²SCAN's missed by 0.13, HISS's by 0.18 and r²SCAN's by 0.28. Differences within a host missed by 0.14 eV, which is 90% of their mean size, though those over 0.2 eV had the right sign in 93% of pairs. The only three in oxides (Ga₂O₃ and ZnO) were all about 0.4 eV too shallow (34 to 71% of their depth). HSE06's gaps of GaN and AlN are 8% too narrow, and the other hybrids' 5 to 16% too wide. Oxides' gaps may be further off.", "relaxation_energies": "Missed. 20 were too large by 0.17 eV on average (53% of the measured mean), as an offset and not a factor, and the other hybrids' were larger still. In GaN about 0.07 eV of that comes from how the measured ones are defined. Changes within a host were good to 28%, and those over 0.1 eV had the right sign in 96% of pairs. Ten phonon energies were 37% too low, largely as they leave out the ions beyond the cell.", "light": "Missed. All 16 energies were too low, by 0.45 eV on average (17%; DD-r²SCAN's missed by 12% and HISS's by 11%) and by up to 1.3 in ZnO, though changes over 0.2 eV within a host all had the right sign. Ten widths in GaN were within 11% on average, but their order was unreliable.", "cross_sections": "Missed badly. 30 of 44 got a value. The 16 that release under three times their relaxation energy were off by a median factor of 10, and by up to 10⁵. The other 14 were off by a median factor of about 6,000, and by up to 10¹⁰ or more, nearly all too low, as were all 7 at attractive centres.", "barriers": "Missed. The cross-sections' own had a value for only 11, which missed by 0.02 eV on average, or as much as their size. Of the 16 classical barriers on the curves, 8 were under 0.1 eV, and the rest were 0.12 to 2.3 eV. So a high barrier or a small cross-section here doesn't show that the real capture is slow."}, "known_error": "A random sample, of 69 levels of 25 defects, was repeated in HSE06 in a cell about twice as large, at one k-point. In gaps over 2 eV the levels moved by 0.3% of the gap on average, the relaxation energies by 1.5% of their mean and the barriers by 5% of theirs. In narrower gaps those were 1.3%, 7% and 27%, the last mostly in a few cases. Cross-sections typically moved under twofold, but at worst by over 10⁵ (in Ge). By the later, fuller set of those repeats, about one in nine distances between the minima, and one in seven Huang–Rhys factors, moved by 10% or more. Searching 26 crossings in all coordinates changed their barriers by about 20% of their mean, and lowered 5 by over 0.1 eV. In a small cell, VASP's HSE06 repeated 172 sums of the two relaxation energies to 0.3% of their mean in the wider gaps, and to 0.5% in the narrower. In one more it ended in another electronic state, and was 55% higher. A barrier that rests on an extended curve is rough. Searching 61 defects again, with three times the random moves, found a lower state at 7 of their 183 stable charges (4%).", "definitions": "Q is the mass-weighted distance along the straight line from the higher charge's minimum (x = 0) to the lower's (x = 1). A charge's relaxation energy is its energy at the other's structure above its own minimum. Its phonon energy is from the cell's curvature along Q about that minimum, and its Huang–Rhys factor counts the phonons in its relaxation. A barrier on the curves is the least classical energy at which the two states meet, with the carrier at its band's edge. Tunnelling or a crossing off the line can make a real activation energy far lower, and a repulsive centre's field adds to it. Marcus's is (released − λ)²/4λ, for the mean relaxation energy λ, where the two are within twofold. A capture is inverted if it releases more than the final charge's relaxation energy. Light's energies are vertical ones, between the level and that band's edge. They're given where they lie in the gap and both charges keep the carrier on the defect, and don't show that it glows. A width is at half height, for a Gaussian. It takes one vibration along the line for all those in the cell, and so is narrower than they would give wherever soft and stiff ones both take part. A cross-section is for direct capture by many phonons alone, into one final structure, and is the coefficient over √(3kT/m), with the density-of-states mass. It leaves out capture through excited or hydrogen-like states, other vibrations, Auger capture and light, so a real one can be far larger. The carrier is taken to be in its band, though many oxides trap holes by themselves. A host's atom between the sites, with an empty site beside it, has sometimes just swung aside by about 1 Å, with its bonds whole. A small v is a vacancy.", "notes_with_values_in_HSE06_unless_they_name_another_method": ["Some of these results are doubtful; see the notes after them."], "band_gap_eV": {"HSE06": 2.54, "DD-r²SCAN": 3.35, "HISS": 3.46, "r²SCAN": 1.26}, "level_above_valence_band_eV": {"HSE06": 1.11, "DD-r²SCAN": 1.6, "HISS": 1.65, "r²SCAN": 0.3}, "distance_between_the_minima_u½Å": {"HSE06": 2.71, "DD-r²SCAN": 2.77, "HISS": 2.77, "r²SCAN": 2.73}, "longest_move_of_an_atom_Å": {"HSE06": 0.52, "DD-r²SCAN": 0.53, "HISS": 0.53, "r²SCAN": 0.49}, "part_of_each_relaxation_energy_from_ions_beyond_the_cell_eV": 0.21, "states": [{"charge": 2, "net_spin_μB": 1, "structure_in_HSE06": "One Si lies on a 4-fold site of Zn, with 4 O at 1.66 to 1.67 Å. One H lies between the sites, with 3 Zn at 1.96 to 2.35 Å, 4 O at 2.07 to 2.32 Å and 1 Si at 2.34 Å. Those two atoms are 2.34 Å apart.", "relaxation_is_a_rough_one_from_an_extended_curve_in": "r²SCAN", "relaxation_energy_eV": {"HSE06": 1.39, "DD-r²SCAN": 1.53, "HISS": 1.71, "r²SCAN": 1.04}, "phonon_energy_meV": {"HSE06": 39, "DD-r²SCAN": 41, "HISS": 42, "r²SCAN": 35}, "Huang_Rhys_factor": {"HSE06": 33.0, "DD-r²SCAN": 36.0, "HISS": 38.0, "r²SCAN": 27.0}}, {"charge": 1, "net_spin_μB": 0, "structure_in_HSE06": "One Si lies on a 4-fold site of Zn, with 1 H at 1.63 Å and 4 O at 1.70 to 1.77 Å. One H lies between the sites, with 1 Si at 1.63 Å, 2 Zn at 1.94 Å and 3 O at 2.17 to 2.21 Å. Those two atoms are 1.63 Å apart.", "relaxation_energy_eV": {"HSE06": 1.23, "DD-r²SCAN": 1.35, "HISS": 1.53, "r²SCAN": 0.86}, "phonon_energy_meV": {"HSE06": 55, "DD-r²SCAN": 55, "HISS": 57, "r²SCAN": 50}, "Huang_Rhys_factor": {"HSE06": 22.0, "DD-r²SCAN": 24.0, "HISS": 26.0, "r²SCAN": 16.0}}], "electron_capture": {"reaction": "Si_Zn–H_i(+2) + e⁻ → Si_Zn–H_i(+1)", "centre": "attractive", "energy_released_eV": {"HSE06": 1.44, "DD-r²SCAN": 1.75, "HISS": 1.82, "r²SCAN": 0.96}, "barrier_on_the_curves_eV": {"HSE06": 0.02, "DD-r²SCAN": 0.07, "HISS": 0.03, "r²SCAN": 0.01}, "Marcus's_barrier_eV": {"HSE06": 0.0, "DD-r²SCAN": 0.02, "HISS": 0.01, "r²SCAN": 0.0}, "emitted_light_eV": {"HSE06": 0.2, "DD-r²SCAN": 0.4, "HISS": 0.28, "r²SCAN": 0.1}, "absorbed_light_that_frees_the_carrier_eV": {"DD-r²SCAN": 3.28}, "doubts_on_the_cross_section": "A value over 1.7e-13 cm² passes what s-wave scattering allows at 300 K, so it only shows that the capture is very fast.", "direct_multiphonon_cross_section_at_300_K_cm²": {"HSE06": 6.3e-12, "DD-r²SCAN": 1.8e-12, "HISS": 4.7e-12, "r²SCAN": 1e-11}, "its_range_among_the_hybrids_in_decades": 0.5, "in_HSE06": {"coupling_eV_per_u½Å": 0.24, "coupling_taken_at": "Si_Zn–H_i(+1)", "Sommerfeld_factor_at_300_K": 18.0, "coefficient_at_300_K_cm³_per_s": 0.00015, "cross_section_cm²": {"150 K": 1.2e-11, "450 K": 4.4e-12}, "its_activation_energy_near_300_K_eV": -0.02}}, "hole_capture": {"reaction": "Si_Zn–H_i(+1) + h⁺ → Si_Zn–H_i(+2)", "centre": "repulsive", "energy_released_eV": {"HSE06": 1.11, "DD-r²SCAN": 1.6, "HISS": 1.65, "r²SCAN": 0.3}, "barrier_rests_on_an_extended_curve_in": "DD-r²SCAN", "barrier_on_the_curves_eV": {"HSE06": 0.02, "DD-r²SCAN": 0.0, "HISS": 0.0}, "Marcus's_barrier_eV": {"HSE06": 0.01, "DD-r²SCAN": 0.0, "HISS": 0.0, "r²SCAN": 0.11}, "emitted_light_eV": {"DD-r²SCAN": 0.07}, "absorbed_light_that_frees_the_carrier_eV": {"HSE06": 2.34, "DD-r²SCAN": 2.95, "HISS": 3.18, "r²SCAN": 1.16}, "doubts_on_the_cross_section": "In HSE06 the curves cross close to the minimum at which the coupling was taken, where a coupling that is linear in the move vanishes, so the cross-section may be off tenfold or more, mostly by being too small.", "direct_multiphonon_cross_section_at_300_K_cm²": {"HSE06": 5.8e-19, "r²SCAN": 3.6e-20}, "in_HSE06": {"coupling_eV_per_u½Å": 0.061, "coupling_taken_at": "Si_Zn–H_i(+1)", "Sommerfeld_factor_at_300_K": 0.0015, "coefficient_at_300_K_cm³_per_s": 5.2e-12, "cross_section_cm²": {"150 K": 7.3e-20, "450 K": 1.5e-18}, "its_activation_energy_near_300_K_eV": 0.07}}, "agreement_between_methods": {"the_level_lies": {"in the gap's lower half": "HSE06, DD-r²SCAN, HISS and r²SCAN"}, "the_lower_barrier_on_the_curves_is": {"neither, within 0.05 eV or both too high": "HSE06 and HISS", "the hole's": "DD-r²SCAN", "the electron's": "r²SCAN"}, "the_electron's_capture_is": {"inverted": "HSE06, DD-r²SCAN, HISS and r²SCAN"}, "the_hole's_capture_is": {"not inverted": "HSE06, HISS and r²SCAN", "inverted": "DD-r²SCAN"}, "range_of_λ_among_the_hybrids_as_percent_of_its_mean": 21}, "atoms_in_HSE06": {"orbital_that_takes_the_carrier": "By Löwdin's projections at x = 0.4 and one k-point, which can make like atoms differ, it has 42% on H1 (mostly s), 7% on O5 (mostly p), 7% on O7 (mostly p) and 6% on O6 (mostly p), and 4% on the half of the atoms that is furthest from the defect.", "bonds_and_near_distances_that_change_most_Å_from_+2_to_+1": ["Si1–H1 2.342 → 1.625", "O3–Si1 1.661 → 1.772", "Zn5–O1 2.142 → 2.052", "Zn6–O2 2.141 → 2.051", "O4–Zn4 2.108 → 2.020", "Zn7–O2 2.124 → 2.037"], "columns": "atom | place at x = 0, in Å from the defect's middle | move to x = 1, in Å | moments at x = 0 and 1, in μB | Bader charges likewise", "nearest_atoms": ["Si1 | -0.93 -0.53 -0.47 | 0.19 0.11 0.07 | 0.03 0.00 | 3.27 3.23", "H1 | 0.93 0.53 0.47 | -0.34 -0.19 -0.34 | 0.37 0.00 | -0.06 -0.64", "O1 | 0.41 -1.34 -1.03 | -0.01 -0.13 -0.10 | 0.03 0.00 | -1.52 -1.50", "O2 | -0.96 1.03 -1.03 | -0.12 0.05 -0.10 | 0.03 0.00 | -1.52 -1.50", "O3 | -2.29 -1.32 -1.01 | 0.09 0.05 0.05 | 0.00 0.00 | -1.52 -1.47", "O4 | -0.95 -0.55 1.19 | -0.06 -0.03 0.08 | 0.04 0.00 | -1.52 -1.49", "Zn1 | 2.34 -0.47 -0.45 | -0.08 0.01 0.02 | 0.06 0.00 | 1.30 1.31", "Zn2 | 0.76 2.26 -0.45 | -0.03 -0.07 0.02 | 0.06 0.00 | 1.30 1.31", "O5 | 2.34 -0.54 1.54 | 0.01 0.00 0.02 | 0.10 0.00 | -1.27 -1.30", "O6 | 0.69 2.30 1.53 | 0.00 0.01 0.02 | 0.10 0.00 | -1.27 -1.30", "O7 | 2.35 1.36 -1.16 | 0.02 0.01 0.00 | 0.07 0.00 | -1.28 -1.30", "Zn3 | 2.34 1.36 2.17 | -0.02 -0.01 -0.03 | 0.01 0.00 | 1.31 1.31", "Zn4 | -2.59 -1.49 2.13 | -0.01 -0.01 0.00 | 0.00 0.00 | 1.32 1.31", "Zn5 | 0.68 -1.46 -3.15 | -0.01 -0.02 -0.01 | 0.00 0.00 | 1.32 1.32", "Zn6 | -0.92 1.32 -3.15 | -0.02 0.00 -0.01 | 0.00 0.00 | 1.32 1.32", "Zn7 | -2.59 2.27 -0.47 | -0.01 0.00 -0.01 | 0.00 0.00 | 1.32 1.31"]}, "curves_in_HSE06": {"columns": "x | Q in u½Å | the cell's energy in eV above its own minimum, of Si_Zn–H_i(+2) | of Si_Zn–H_i(+1). Brackets mark a point that the curve leaves out, as one charge's electrons are changing their state there or before it, and a dash one that wasn't obtained.", "points": ["-1.33 | -3.60 | 2.609 | (4.153)", "-0.98 | -2.66 | 1.404 | (3.001)", "-0.65 | -1.77 | 0.610 | (2.169)", "-0.33 | -0.90 | 0.153 | 1.539", "0.00 | 0.00 | 0.000 | 1.024", "0.20 | 0.54 | 0.052 | 0.754", "0.40 | 1.09 | 0.200 | 0.501", "0.60 | 1.63 | 0.436 | 0.269", "0.80 | 2.17 | 0.759 | 0.082", "1.00 | 2.71 | 1.185 | 0.000", "1.28 | 3.46 | (1.894) | 0.266", "1.40 | 3.79 | – | 0.640", "1.55 | 4.20 | – | 1.459", "1.68 | 4.56 | – | 2.670"]}, "host_crystal": {"primitive_cell_Å": ["3.2354 0.0000 0.0000", "-1.6177 2.8020 0.0000", "0.0000 0.0000 5.2115"], "supercell_matrix": [[2, 4, -1], [1, -3, -1], [-4, -3, -1]], "nearest_image_Å": 12.4, "means_over_directions_in_r²SCAN": {"optical_permittivity": 4.36, "static_permittivity": 9.08, "mean_longitudinal_optical_phonon_meV": 70}, "masses_of_one_band_and_valley_in_HSE06": {"electron": {"density_of_states": 0.25, "harmonic_mean": 0.25}, "hole": {"density_of_states": 1.7, "harmonic_mean": 0.7}}}, "notes_on_the_results": {"notes_with_values_in_HSE06_unless_they_name_another_method": ["Si_Zn–H_i(+2) is never the lowest charge (a negative U), by at least 1.18 eV: +3 and +1 are equal at 2.29 eV from the valence band's edge.", "In the search for starts this pair at +2 and +1 lay above its separated parts at every Fermi level, so there it isn't bound, and would last only while they can't move."]}, "run_times": ["HSE06 relaxation and search for lower electronic states in our DFT code, 3 runs (141 atoms): 26 to 35 s each on one H100.", "HSE06 in our DFT code: both charges' relaxations, the points of both curves, and the searches for lower electronic states (141 atoms): 155 s on one H100.", "HSE06 relaxation of the perfect supercell, and band edges in the primitive cell, in our DFT code (140 atoms): 13 s on one H200.", "HSE06 electron–phonon couplings with the band edges in our DFT code (141 atoms): 108 s on one H100.", "DD-r²SCAN in our DFT code: both charges' relaxations, the points of both curves, and the searches for lower electronic states (141 atoms): 238 s on one H100.", "DD-r²SCAN relaxation of the perfect supercell, and band edges in the primitive cell, in our DFT code (140 atoms): 17 s on one H200.", "HISS in our DFT code: both charges' relaxations, the points of both curves, and the searches for lower electronic states (141 atoms): 285 s on one H100.", "HISS relaxation of the perfect supercell, and band edges in the primitive cell, in our DFT code (140 atoms): 26 s on one H200.", "r²SCAN in our DFT code: both charges' relaxations, the points of both curves, and the searches for lower electronic states (141 atoms): 763 s on 32 vCPUs (AMD EPYC 9755).", "r²SCAN relaxation of the perfect supercell, and band edges in the primitive cell, in our DFT code (140 atoms): 12 s on 32 vCPUs (AMD EPYC)."]}